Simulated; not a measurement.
{"formula": "Hf3Ti2In", "space_group": "Cmmm", "property": "orbital make-up of the electronic states", "method": {"name": "r²SCAN, with Löwdin's projections of the states", "program": "our DFT code", "known_error": "In our tests on 61 crystals, our DFT code and VASP agreed within 0.05 eV on a centre and 1 point on a share nine times in ten, but another choice of orbitals often changes a share by 10 to 60% of itself, and typically moves a centre by 0.1 eV, or by 0.3 for an early metal's d and 0.7 for a metal's p."}, "notes": ["Our DFT code projects the states on free atoms' orbitals, made orthogonal by Löwdin's method, and our own script averages over energy, so counts and shares are approximate.", "A shell's centre is the mean energy of the middle 80% of its filled states, over all its element's atoms, and its marks are the means around their 10% and 90% points. Its count includes its share of the bonds, so a formally empty shell has one too.", "Energies are from the Fermi level, and states are counted down to −17 eV. A shell may have gaps between its marks, so its centre is a mean and needn't be a level. Weight in a distant band can pull a mark far out, and the centre too.", "Densities of states are of both spins, and are converged to about 5%, except beside narrow peaks and in dips. Those at the Fermi level are averaged over about 0.1 eV, so beside a steep edge they take in its tail.", "The rest of the states lies in shells that aren't named, such as most elements' outer s, or in no orbital, as between the atoms. Most metals' empty p shells aren't projected on, so their neighbours' counts and shares take in part of that weight.", "These states are calculated without spin–orbit coupling, which would split Hf 5d and In 5p.", "The remaining notes are on the crystal's structure and ground state.", "r²SCAN can give a metal moments that are too large, or that the real one lacks, and can choose the wrong order."], "structure": {"cell": {"a": 4.574, "b": 13.833, "c": 3.909}, "sites": [["Hf", "2a", 0, 0, 0], ["Hf", "4i", 0, 0.3292, 0], ["Ti", "4j", 0, 0.1712, 0.5], ["In", "2c", 0.5, 0, 0.5]], "relaxed_in": "r²SCAN", "starting_structure": "a calculated one from the Alexandria database"}, "values": {"filled_shells": {"Hf 5d": {"electrons_per_atom": 3.1, "centre_eV": -1.49, "lower_mark_eV": -3.7, "upper_mark_eV": -0.3}, "Ti 3d": {"electrons_per_atom": 2.8, "centre_eV": -1.1, "lower_mark_eV": -2.6, "upper_mark_eV": -0.3}, "In 5s": {"electrons_per_atom": 1.1, "centre_eV": -6.3, "lower_mark_eV": -7.8, "upper_mark_eV": -3.5}, "In 5p": {"electrons_per_atom": 2.6, "centre_eV": -2.46, "lower_mark_eV": -5.0, "upper_mark_eV": -0.6}}, "states_at_the_fermi_level_per_eV_per_atom": 0.66, "mean_states_per_eV_per_atom_in_ranges_from_the_fermi_level": {"−1.5 to 0 eV": 1.19, "−0.3 to 0 eV": 1.1, "0 to 0.3 eV": 0.56, "0 to 1.5 eV": 0.9}, "shares_at_the_fermi_level_percent": {"Hf 5d": 51, "Ti 3d": 32, "In 5p": 7, "the rest": 10}, "states_at_the_fermi_level_per_eV_per_atom_of_its_element": {"Hf 5d": 0.68, "Ti 3d": 0.63, "In 5s": 0.012, "In 5p": 0.27}}, "ground_state": {"method": "r²SCAN", "program": "our DFT code", "energy_above_hull_meV_per_atom": 31, "magnetic_order": "antiferromagnetic"}, "notes_on_the_results": {"notes": ["Within 1.5 eV of the Fermi level the density of states, per eV and atom and averaged over about 0.1 eV, is highest (1.48) at −0.75 eV. It stays above half of that from −2.12 to −0.03 eV, which reaches beyond those 1.5 eV. Within 1.5 eV of the Fermi level it is lowest (0.54) at +0.20 eV."]}, "run_times": {"this_property": ["Our DFT code, r²SCAN single point with density of states (12 atoms, 8×8×8 k-mesh, 15×15×15 k-mesh for the density of states, spin-polarised): 4.5 min on 16 vCPUs (AMD EPYC)."]}}